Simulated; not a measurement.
{"formula": "C12H10Cl2HgN4", "space_group": "P-1", "property": "band gap under pressure", "method": {"name": "r²SCAN+rVV10, from cells of slightly less and more volume with the shape and atoms relaxed, at 0 K", "program": "dft", "known_error": "In our tests of r²SCAN on nine mostly stiff crystals without moments, the gap's dE/d ln V was on average 1.0 eV from the measured one and its dE/dP 7 meV per GPa, though a soft crystal's error per GPa can be many times that."}, "notes": ["Its molecules, chains or layers are only weakly bound to one another, so the modulus, and any slope per GPa, is rough.", "The slopes leave out spin–orbit coupling, which can change them.", "The remaining notes are on the crystal's structure and ground state.", "The gap in r²SCAN+rVV10 is typically 20 to 30% too narrow, by our tests."], "values": {"gap_slope_with_pressure_meV_per_GPa": -154, "gap_slope_with_log_volume_eV": 2.14, "least_direct_gap_slope_with_log_volume_eV": 1.82, "hydrostatic_bulk_modulus_GPa": 13.9}, "structure": {"cell": {"a": 7.66, "b": 8.823, "c": 10.919, "alpha": 102.89, "beta": 96.69, "gamma": 110.5}, "sites": [["Hg", "2i", 0.0177, 0.4189, 0.2972], ["C", "2i", 0.1779, 0.0816, 0.27], ["C", "2i", 0.2116, 0.1379, 0.151], ["C", "2i", 0.2117, 0.3396, 0.0485], ["C", "2i", 0.2491, 0.9434, 0.5932], ["C", "2i", 0.265, 0.0504, 0.0502], ["C", "2i", 0.2705, 0.2628, 0.9453], ["C", "2i", 0.2686, 0.1116, 0.6048], ["C", "2i", 0.2957, 0.1148, 0.946], ["C", "2i", 0.4022, 0.9031, 0.6304], ["C", "2i", 0.4009, 0.7936, 0.3124], ["C", "2i", 0.4227, 0.9609, 0.3219], ["C", "2i", 0.4429, 0.2458, 0.6516], ["N", "2i", 0.1173, 0.7885, 0.2511], ["N", "2i", 0.1836, 0.2791, 0.1495], ["N", "2i", 0.2105, 0.6945, 0.2686], ["N", "2i", 0.242, 0.949, 0.2816], ["H", "2i", 0.0255, 0.0334, 0.2696], ["H", "2i", 0.11, 0.8417, 0.5527], ["H", "2i", 0.1437, 0.1371, 0.5761], ["H", "2i", 0.1854, 0.4531, 0.0502], ["H", "2i", 0.25, 0.1893, 0.3554], ["H", "2i", 0.2916, 0.318, 0.8665], ["H", "2i", 0.2826, 0.9342, 0.0517], ["H", "2i", 0.3387, 0.0485, 0.8666], ["H", "2i", 0.3863, 0.774, 0.6211], ["H", "2i", 0.4583, 0.3744, 0.6585], ["Cl", "2i", 0.2138, 0.4522, 0.4965], ["Cl", "2i", 0.2612, 0.6507, 0.8575]], "relaxed_in": "r²SCAN+rVV10", "starting_structure": "a measured one from the Crystallography Open Database"}, "ground_state": {"method": "r²SCAN+rVV10", "program": "dft", "energy_above_hull_meV_per_atom": 284, "band_gap_eV": 3.38, "band_gap_with_spin_orbit_eV": 3.36, "magnetic_order": "none"}, "notes_on_the_results": {"notes": ["With 2% less and more volume (steps of 0.02 in ln V), and the shape and atoms relaxed, the pressure changes by +0.30 and −0.25 GPa, which is a bulk modulus of 13.9 GPa. Each 1% of volume changes a by 0.48%, b by 0.18% and c by 0.34%, and the angles too.", "The r²SCAN+rVV10 gap changes by −44 meV when squeezed and by +41 meV when stretched, so dE/d ln V is 2.14 eV and dE/dP is −154.4 meV per GPa.", "The least direct gap changes by −38 meV when squeezed and by +35 meV when stretched, so its dE/d ln V is 1.82 eV and its dE/dP is −131.3 meV per GPa.", "The remaining notes are on the crystal's structure and ground state.", "Its volume ends 5% smaller than in the measured structure from which it began. The calculation leaves out thermal and zero-point expansion."]}, "run_times": {"this_property": ["r²SCAN+rVV10 relaxation in a fixed cell, 11 runs (58 atoms, 60 k-points): from 28 s (1 step) to 5.9 min (10 steps) on 16 vCPUs, summing to 25 min.", "r²SCAN+rVV10 single point with band energies, 3 runs (58 atoms, 18 k-points, bands at 66 k-points): 25 to 69 s each on 16 vCPUs, summing to 2.0 min.", "Together these used 7.1 vCPU-hours."]}}